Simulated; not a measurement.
{"material": "amorphous SiO₂/largely crystalline HfO₂ with an oxide layer of 75% Ta and 25% Pm", "family": "dipole layers between amorphous silica and largely crystalline hafnia", "design": {"dopant": "Pm", "codopant": "Ta", "share": 75}, "added_cations_1e14_per_cm2": {"Pm": 1.81, "Ta": 5.44}, "method": "Learned potentials made this structure. NEP89 quenched the two films, and PET-MAD relaxed them, and then, with every mass set to 25 u, melted the middle of the stack at 5000 K, held it at 3200 K for 4.5 ps, cooled it to 1400 K in 9 ps and then to 100 K, and relaxed it. r²SCAN in our DFT code at 500 eV (PAW, Γ point, dipole correction) then relaxed it for up to 12 steps, towards 0.12 eV/Å. Atoms tagged 0 stayed where the potentials put them, and those tagged 2 moved as one body. The undoped stacks' and crystalline oxides' values were calculated beforehand in our DFT code, with the same PAW files. A threshold shift is the vacuum step of a blank, which is the same stack with a layer of HfO₂, less this stack's. The learned potential is poor for open 4f shells, so it melted La in place of Pm, and only the DFT relaxation tells the two apart. There Pm is trivalent, with its 4f electrons held in the core, so their levels are left out of the gap.", "check_against_measurements": "This method missed its check: for six elements, differences between mean shifts were 0.32 V off, where 0.25 was allowed and predicting no change gives 0.44. That supports a large change's direction, and not its size. The other quantities are unchecked. No measured shift was compared for Pm.", "limits": "There is no silicon channel, gate metal or fixed charge, and the layer was put at the interface by hand. The potentials have no explicit long-range electrostatics. PET-MAD's energies favour large dipoles more than r²SCAN's do, so it probably exaggerates differences between layers. The slab's free faces can set its gap. The melt's height is fixed by an assumed volume for each oxide, which the added thickness mostly repeats.", "note": "This is one small glass. Its step scatters from glass to glass by 0.6 to 1.2 V, depending on the layer, so only the mean of many is a prediction. A state's shares are as our DFT code divides it among the atoms, and another division would give other shares.", "caution": "Some of these results are doubtful; see the notes after them.", "zero_of_the_shifts": "The blank only adds HfO₂ to HfO₂, which should shift nothing, yet its vacuum step lies 0.26 ± 0.05 V from that of the stack with no layer, for an unknown cause. So the zero of these shifts is unsure by about that much, and those from the blank were mostly more negative than the measured ones. This layer's mean shift is negative from the blank and positive from the stack with no layer, so the calculation doesn't show which way it moves a threshold.", "threshold_shift_of_all_cells_V": {"mean": -0.23, "standard_error": 0.068, "cells": 128, "mean_from_the_stack_with_no_layer": 0.035}, "r2SCAN": {"vacuum_step_hafnia_less_silica_eV": -0.051, "slab_gap_eV": 3.246, "highest_filled_state_shares": {"O": 0.95, "Si": 0.0, "Hf": 0.05, "Ta": 0.0, "Pm": 0.0}, "lowest_empty_state_shares": {"O": 0.38, "Si": 0.02, "Hf": 0.07, "Ta": 0.52, "Pm": 0.02}, "threshold_shift_V": -0.496, "largest_force_left_eV_per_angstrom": 0.113, "dopants": {"Pm": {"effective_coordination_number": 5.82, "oxygen_bond_angstrom": 2.383, "share_of_its_oxygens_on_Si": 0.4, "share_of_its_oxygens_on_Hf": 0.3}, "Ta": {"effective_coordination_number": 5.15, "oxygen_bond_angstrom": 1.949, "share_of_its_oxygens_on_Si": 0.47, "share_of_its_oxygens_on_Hf": 0.43}}, "Si_O_Si_bridges": 39, "oxygens_on_one_Si": 18, "O_O_bonds": 0}, "structure_from_the_learned_potentials": {"cell_angstrom": [10.5, 10.5, 30.0], "elements": "O O Si Si O O O O O Si O O O Si Si Si O O Si O Si O O Si O Si O Si O O O O O O O Si Si O Si O Si Si Si O O O Si Si O Si O O O O Si O O Si O O O O O O Si O O O O O Si O Hf O O O O Hf Hf Hf O O O O O Hf O Hf O Hf O O O O Hf Hf O O Hf O O O Hf Hf Hf O O O O Hf O O Hf O O Hf Hf O O O O O O O O Hf O Hf O O O O Hf O O O Hf Hf O Hf O O Hf O O Ta O O Ta Ta Ta O Ta O Pm O O O O O O Pm O O O O O Ta O O", "tags": "01011100010100111110101100111011011000000010000101000001101110110101001122121222111121212111222212121112122211222112112212211112111212212221121211111111111111111111111111", "positions_angstrom": [[4.548, 9.423, 6.403], [9.946, 3.537, 9.42], [1.286, 8.733, 9.012], [0.601, 2.497, 9.905], [5.558, 8.163, 14.199], [3.453, 0.63, 10.432], [8.358, 1.677, 8.574], [8.595, 7.397, 7.867], [8.01, 4.345, 7.679], [4.589, 6.832, 10.31], [7.079, 8.586, 5.914], [0.173, 1.796, 11.311], [4.397, 6.359, 8.79], [4.321, 5.8, 7.294], [6.992, 9.429, 17.657], [3.14, 9.629, 10.915], [9.152, 8.28, 10.588], [7.048, 4.658, 12.152], [9.273, 7.925, 12.181], [0.946, 1.65, 8.556], [9.337, 7.205, 9.346], [2.76, 8.645, 8.325], [6.252, 1.304, 9.981], [3.168, 5.582, 12.716], [8.089, 6.135, 5.688], [7.242, 4.876, 6.334], [8.167, 2.14, 11.778], [3.464, 2.188, 9.96], [4.734, 3.51, 19.384], [6.336, 0.711, 5.432], [4.166, 8.399, 10.625], [3.706, 5.822, 11.201], [6.229, 2.314, 7.471], [7.796, 9.364, 14.826], [9.875, 3.813, 12.905], [0.662, 1.818, 6.945], [0.393, 9.435, 6.338], [3.767, 2.085, 8.405], [6.037, 2.273, 5.873], [2.039, 2.406, 6.369], [8.977, 3.139, 8.143], [6.831, 1.205, 8.472], [9.61, 2.256, 12.479], [0.237, 0.528, 6.039], [6.647, 10.227, 7.851], [4.456, 2.57, 5.733], [3.451, 2.866, 6.988], [7.145, 7.95, 14.252], [1.895, 8.942, 5.896], [0.159, 5.209, 13.268], [9.952, 2.892, 6.86], [6.951, 3.549, 5.362], [3.434, 4.455, 7.27], [9.718, 8.455, 5.744], [8.378, 7.651, 6.28], [4.443, 2.904, 11.007], [2.096, 3.015, 10.288], [3.227, 8.516, 6.751], [9.674, 1.262, 13.751], [10.043, 6.53, 12.519], [3.148, 9.88, 12.528], [3.613, 6.975, 6.423], [4.004, 4.471, 13.541], [6.168, 6.659, 10.616], [6.135, 9.835, 6.353], [8.615, 5.9, 10.044], [0.512, 7.299, 9.189], [9.937, 9.207, 12.948], [0.296, 9.447, 7.951], [5.799, 5.492, 6.728], [7.19, 5.393, 10.671], [1.611, 9.327, 10.467], [1.477, 0.272, 23.108], [5.312, 9.027, 22.629], [9.29, 3.888, 19.825], [0.108, 0.276, 24.581], [7.374, 6.52, 15.028], [9.314, 2.022, 24.209], [1.476, 7.273, 23.107], [9.314, 9.021, 24.211], [10.273, 8.449, 15.463], [6.562, 0.294, 21.088], [2.909, 10.166, 17.268], [5.992, 7.26, 20.869], [5.357, 7.276, 24.587], [5.495, 5.385, 20.341], [8.169, 0.272, 24.637], [10.337, 5.618, 20.557], [2.589, 2.022, 22.825], [0.424, 5.466, 16.854], [3.869, 5.859, 19.095], [8.606, 9.635, 17.59], [0.109, 7.275, 24.582], [8.168, 3.773, 24.636], [4.061, 9.021, 24.212], [6.725, 7.273, 23.113], [1.061, 3.767, 21.035], [0.061, 5.528, 22.624], [1.256, 2.18, 16.862], [7.837, 2.023, 22.825], [8.974, 5.905, 17.404], [0.883, 5.578, 18.878], [0.094, 2.011, 20.529], [1.476, 3.773, 23.108], [2.291, 7.126, 19.188], [8.168, 7.272, 24.638], [5.357, 0.274, 24.586], [7.838, 5.524, 22.824], [0.266, 0.396, 16.039], [5.895, 2.047, 20.334], [7.839, 9.022, 22.825], [5.357, 3.774, 24.588], [4.061, 5.522, 24.214], [1.671, 7.126, 17.141], [0.834, 9.105, 18.788], [4.062, 2.021, 24.214], [5.349, 9.208, 20.538], [3.49, 8.781, 19.687], [0.062, 9.027, 22.625], [5.311, 5.527, 22.63], [1.452, 6.973, 20.95], [0.108, 3.774, 24.58], [2.916, 3.773, 24.636], [3.207, 1.996, 17.855], [9.288, 7.32, 20.206], [2.568, 0.22, 19.298], [2.085, 4.141, 16.88], [6.726, 0.272, 23.114], [4.458, 0.123, 14.697], [6.918, 5.258, 18.795], [10.032, 3.383, 17.183], [2.917, 0.272, 24.636], [1.198, 9.073, 16.722], [0.061, 2.027, 22.623], [2.59, 9.023, 22.821], [1.542, 0.577, 20.969], [9.313, 5.522, 24.21], [6.725, 3.773, 23.113], [5.31, 2.028, 22.63], [4.012, 4.024, 17.596], [6.578, 3.818, 21.061], [2.916, 7.272, 24.635], [9.311, 9.199, 19.507], [2.589, 5.523, 22.823], [6.586, 7.938, 17.097], [3.782, 8.795, 13.971], [2.579, 1.74, 15.347], [3.253, 7.075, 13.35], [8.324, 3.709, 18.163], [7.039, 6.106, 16.983], [4.259, 0.926, 16.416], [9.326, 0.436, 20.368], [6.439, 2.734, 11.288], [0.218, 5.387, 14.864], [3.465, 2.064, 13.252], [5.779, 2.351, 13.081], [5.858, 0.005, 17.141], [4.405, 0.652, 19.939], [7.761, 7.766, 12.769], [6.701, 4.053, 9.872], [6.917, 9.186, 19.263], [6.211, 4.251, 14.435], [1.656, 4.998, 12.656], [5.259, 5.393, 16.596], [4.964, 2.707, 16.19], [7.28, 2.306, 18.763], [2.475, 8.834, 15.174], [9.593, 9.991, 14.662], [0.912, 1.489, 18.697], [7.479, 4.125, 16.442]]}, "structure_after_r2SCAN": {"cell_angstrom": [10.5, 10.5, 30.0], "elements": "O O Si Si O O O O O Si O O O Si Si Si O O Si O Si O O Si O Si O Si O O O O O O O Si Si O Si O Si Si Si O O O Si Si O Si O O O O Si O O Si O O O O O O Si O O O O O Si O Hf O O O O Hf Hf Hf O O O O O Hf O Hf O Hf O O O O Hf Hf O O Hf O O O Hf Hf Hf O O O O Hf O O Hf O O Hf Hf O O O O O O O O Hf O Hf O O O O Hf O O O Hf Hf O Hf O O Hf O O Ta O O Ta Ta Ta O Ta O Pm O O O O O O Pm O O O O O Ta O O", "tags": "01011100010100111110101100111011011000000010000101000001101110110101001122121222111121212111222212121112122211222112112212211112111212212221121211111111111111111111111111", "positions_angstrom": [[4.548, 9.423, 6.403], [9.958, 3.571, 9.392], [1.286, 8.733, 9.012], [0.63, 2.554, 9.88], [5.648, 8.389, 14.095], [3.406, 0.621, 10.329], [8.358, 1.677, 8.574], [8.595, 7.397, 7.867], [8.01, 4.345, 7.679], [4.608, 6.9, 10.292], [7.079, 8.586, 5.914], [0.225, 1.898, 11.309], [4.397, 6.359, 8.79], [4.321, 5.8, 7.294], [7.062, 9.673, 17.579], [3.108, 9.671, 10.92], [9.18, 8.395, 10.516], [7.031, 4.795, 12.172], [9.345, 8.107, 12.121], [0.946, 1.65, 8.556], [9.345, 7.247, 9.346], [2.76, 8.645, 8.325], [6.269, 1.379, 9.983], [3.236, 5.719, 12.746], [8.089, 6.135, 5.688], [7.242, 4.876, 6.334], [8.228, 2.318, 11.682], [3.46, 2.194, 9.963], [4.825, 3.78, 19.307], [6.336, 0.711, 5.432], [4.148, 8.453, 10.615], [3.795, 5.878, 11.23], [6.229, 2.314, 7.471], [7.893, 9.5, 14.773], [9.93, 4.006, 12.81], [0.662, 1.818, 6.945], [0.393, 9.435, 6.338], [3.767, 2.085, 8.405], [6.037, 2.273, 5.873], [2.039, 2.406, 6.369], [8.977, 3.139, 8.143], [6.831, 1.205, 8.472], [9.652, 2.442, 12.429], [0.237, 0.528, 6.039], [6.647, 10.227, 7.851], [4.456, 2.57, 5.733], [3.451, 2.866, 6.988], [7.223, 8.116, 14.169], [1.895, 8.942, 5.896], [0.216, 5.393, 13.224], [9.952, 2.892, 6.86], [6.951, 3.549, 5.362], [3.434, 4.455, 7.27], [9.718, 8.455, 5.744], [8.378, 7.651, 6.28], [4.431, 2.853, 11.066], [2.124, 3.095, 10.213], [3.227, 8.516, 6.751], [9.67, 1.492, 13.732], [10.145, 6.73, 12.464], [3.13, 10.003, 12.514], [3.613, 6.975, 6.423], [4.08, 4.622, 13.588], [6.198, 6.798, 10.571], [6.135, 9.835, 6.353], [8.628, 5.964, 10.078], [0.512, 7.299, 9.189], [9.966, 9.424, 12.864], [0.296, 9.447, 7.951], [5.799, 5.492, 6.728], [7.182, 5.51, 10.693], [1.588, 9.317, 10.476], [1.544, 0.569, 23.059], [5.379, 9.323, 22.58], [9.328, 4.197, 19.764], [0.175, 0.573, 24.532], [7.409, 6.682, 14.933], [9.381, 2.318, 24.16], [1.543, 7.569, 23.058], [9.381, 9.317, 24.162], [10.438, 8.678, 15.34], [6.633, 0.571, 21.025], [2.94, 10.486, 17.222], [6.06, 7.541, 20.8], [5.424, 7.572, 24.538], [5.562, 5.667, 20.284], [8.236, 0.568, 24.588], [10.401, 5.901, 20.512], [2.656, 2.319, 22.776], [0.503, 5.714, 16.81], [3.93, 6.11, 19.02], [8.67, 9.911, 17.483], [0.176, 7.572, 24.533], [8.235, 4.069, 24.586], [4.128, 9.318, 24.163], [6.792, 7.569, 23.064], [1.117, 4.056, 20.973], [0.128, 5.825, 22.575], [1.322, 2.429, 16.807], [7.904, 2.319, 22.776], [9.038, 6.164, 17.306], [0.945, 5.827, 18.833], [0.186, 2.295, 20.479], [1.543, 4.069, 23.059], [2.351, 7.371, 19.133], [8.235, 7.568, 24.589], [5.424, 0.571, 24.537], [7.904, 5.82, 22.775], [0.333, 0.627, 15.977], [5.947, 2.324, 20.31], [7.906, 9.318, 22.776], [5.424, 4.071, 24.538], [4.128, 5.818, 24.164], [1.694, 7.38, 17.108], [0.891, 9.384, 18.724], [4.129, 2.318, 24.165], [5.424, 9.484, 20.487], [3.562, 9.035, 19.621], [0.129, 9.323, 22.576], [5.378, 5.824, 22.581], [1.523, 7.249, 20.894], [0.175, 4.07, 24.531], [2.983, 4.07, 24.586], [3.332, 2.294, 17.754], [9.362, 7.61, 20.13], [2.634, 0.454, 19.283], [2.15, 4.397, 16.814], [6.793, 0.568, 23.065], [4.492, 0.353, 14.622], [6.981, 5.512, 18.72], [10.097, 3.61, 17.147], [2.984, 0.569, 24.587], [1.279, 9.34, 16.681], [0.128, 2.324, 22.574], [2.657, 9.319, 22.772], [1.617, 0.863, 20.93], [9.38, 5.819, 24.161], [6.792, 4.069, 23.064], [5.377, 2.324, 22.58], [4.08, 4.289, 17.536], [6.632, 4.108, 21.01], [2.983, 7.569, 24.586], [9.358, 9.488, 19.436], [2.656, 5.819, 22.774], [6.668, 8.177, 17.018], [3.86, 8.962, 13.948], [2.624, 1.98, 15.289], [3.314, 7.227, 13.346], [8.386, 3.936, 18.117], [7.117, 6.338, 16.92], [4.327, 1.178, 16.361], [9.41, 0.728, 20.281], [6.463, 2.846, 11.29], [0.236, 5.57, 14.817], [3.672, 2.258, 13.331], [5.909, 2.545, 13.125], [5.918, 0.244, 17.066], [4.458, 0.924, 19.904], [7.832, 7.924, 12.689], [6.643, 4.183, 9.891], [6.994, 9.452, 19.188], [6.252, 4.447, 14.461], [1.726, 5.152, 12.66], [5.329, 5.614, 16.498], [5.027, 2.943, 16.023], [7.349, 2.541, 18.722], [2.692, 8.947, 15.276], [9.659, 10.194, 14.601], [1.046, 1.781, 18.659], [7.551, 4.352, 16.386]]}, "notes_on_the_results": {"known_limit": "Where our DFT code holds a lanthanide's 4f shell in the core, it uses pslibrary's PAW files with an added f projector. That projector was set by agreement with VASP, so a repeat in VASP isn't wholly independent. "}, "run_times": ["melt and quench of 2 cells with the learned potential PET-MAD, 64 runs (170 atoms): 2,063 to 6,745 s each on 4 vCPUs (AMD EPYC, Intel Xeon).", "r²SCAN relaxation in our DFT code, 128 runs (170 atoms): 132 to 729 s each on 16 vCPUs (AMD EPYC, Intel Xeon).", "HSE06 single point in our DFT code, 4 runs (170 atoms): 686 to 1,830 s each on 16 vCPUs (AMD EPYC, Intel Xeon)."]}